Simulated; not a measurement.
{"formula": "CsCaBr3", "space_group": "I4/mcm", "property": "relaxed structure and formation energy", "method": {"name": "r²SCAN+rVV10", "program": "dft"}, "notes": ["A learned potential took the relaxation's first steps, and DFT finished it. No distortion of lower symmetry was looked for, except any that an order of spins or orbitals brings, so the crystal may be unstable against one.", "The hull is built from a list of measured and predicted phases of these elements, in the same method. Most of those were relaxed by a learned potential and then loosely by DFT, which in a few left the potential's cell as it was.", "A label such as Br1 counts that element's sites, in the structure's order.", "The formation energy is relative to bcc Cs, fcc Ca and solid Br₂.", "The gap of a halide in r²SCAN+rVV10 is typically 25 to 35% too narrow, by our tests."], "values": {"formation_energy_eV_per_atom": -2.256, "energy_above_hull_meV_per_atom": 0, "cohesive_energy_eV_per_atom": 3.74, "band_gap_eV": 5.29, "gap_is_direct": false, "least_direct_gap_eV": 5.3, "density_g_per_cm3": 3.81, "volume_Å3_per_atom": 35.95, "magnetic_order": "none", "dimensions_of_bonding": 3, "is_polar": false, "nearest_neighbours_Å": {"Ca–Br": 2.84, "Cs–Br": 3.7}, "neighbours": {"Cs": "12 Br (4 at 3.70, 4 at 3.96 and 4 at 4.33 Å) [CsBr₁₂ cuboctahedron]", "Ca": "6 Br (4 at 2.84 and 2 at 2.86 Å) [CaBr₆ octahedron]", "Br1": "2 Ca at 2.86 Å (180° apart) and 4 Cs at 3.96 Å", "Br2": "2 Ca at 2.84 Å (162° apart) and 4 Cs (2 at 3.70 and 2 at 4.33 Å)"}, "lowest_mixture_of_other_formulas": [{"formula": "Cs4Ca3Br10", "space_group": "I4/mmm", "share_of_atoms": 0.85, "formation_energy_eV_per_atom": -2.23, "structure_is_from": "Alexandria"}, {"formula": "CaBr2", "space_group": "R-3m", "share_of_atoms": 0.15, "formation_energy_eV_per_atom": -2.298, "structure_is_from": "Alexandria"}], "energy_above_that_mixture_meV_per_atom": -16}, "measured": ["Measured on CsCaBr3 (Pm-3m): density 3.72 g/cm³ (Eu2+-doped)."], "structure": {"cell": {"a": 7.928, "c": 11.439}, "sites": [["Cs", "4b", 0, 0.5, 0.25], ["Ca", "4c", 0, 0, 0], ["Br", "4a", 0, 0, 0.25], ["Br", "8h", 0.2099, 0.7099, 0]], "relaxed_in": "r²SCAN+rVV10", "before_relaxation": {"source": "a guess, made by putting other elements into another crystal's structure, and relaxing or resizing it with learned potentials", "space_group": "I4/mcm", "cell": {"a": 8.029, "c": 11.483}, "sites": [["Cs", "4b", 0, 0.5, 0.25], ["Ca", "4c", 0, 0, 0], ["Br", "4a", 0, 0, 0.25], ["Br", "8h", 0.2167, 0.7167, 0]]}}, "notes_on_the_results": {"notes": ["Through its 6 Br, Ca shares corners with 6 Ca (Ca–Br–Ca 162 to 180°). That count leaves out Cs.", "The CaBr₂ in the mixture lies 7 meV per atom below a measured form, which is in space group Pnnm (COD 4031227).", "Another structure of this formula, one from the Materials Project in space group Pm-3m, lies 3 meV per atom above the crystal, which counts as a tie, and has nearly the same volume.", "The relaxed crystal is itself among the listed phases, one built by analogy with a form of CsCaCl₃.", "No moments survive from a start with parallel spins.", "The band gap is indirect, from the zone-boundary point k = (0.5, 0.5, 0) to Γ. The least direct gap lies at Γ. Here k is in the reciprocal axes of the conventional cell."], "on_the_method": {"known_error": "On compounds with a large volume per atom in our tests, it missed measured formation enthalpies by 0.06 eV per atom and volumes by 1.7% on average. Its competing phases and elements may have used any of our builds. Put on one zero, their energies agreed within 0.13 meV per atom in nine of ten, but about one magnetic run in fifty ended in another state."}}, "run_times": {"relaxation_and_ground_state": ["The learned potential PET-MAD, first guess at the structure, which DFT may not use (10 atoms): 11 s on 4 vCPUs (AMD EPYC).", "r²SCAN+rVV10 single point (10 atoms, 3×3×3 k-mesh, spin-polarised): 17 s on 4 vCPUs (Intel Xeon).", "r²SCAN+rVV10 relaxation (10 atoms, 3×3×3 k-mesh, 5 steps): 7 s on 4 vCPUs (Intel Xeon).", "r²SCAN+rVV10 relaxation (10 atoms, 5×5×5 k-mesh, 2 steps): 10 s on 16 vCPUs (Intel Xeon).", "r²SCAN+rVV10 single point with band energies, 2 runs (10 atoms, 3×3×3 k-mesh): 8 s (bands at 7 k-points) and 10 s (bands at 30 k-points) on 4 vCPUs (Intel Xeon).", "Together these used 6.2 vCPU-minutes."]}}